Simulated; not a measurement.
{"formula": "MnVSbO6", "space_group": "Pbcn", "property": "dielectric response", "method": {"name": "r²SCAN+U (U = 1.7 eV on Mn and 1 eV on V) finite displacements for the vibrations and the Born charges, by forces and Berry phases, and HSE06 perturbation theory for the electronic permittivity, at 0 K, in its magnetic order", "program": "dft", "known_error": "In our tests of this method on magnetic insulators in which HSE06 gave a value, most of them with a U, the electronic permittivity was typically 5% from the measured one (12 crystals, whose mean errors reached 10%), and the static one typically 7% (15, many measured at room temperature, whose mean errors reached 21%)."}, "notes": ["Perturbation theory here doesn't take r²SCAN with spin, so the electronic permittivity is HSE06's, on the same structure.", "The indices and the reflectance, at normal incidence, hold well below the gap and above the vibrations, and the polarisability is by Clausius and Mossotti's relation. A single permittivity is a mean over directions, and the single index and the reflectance follow from the mean electronic permittivity. The principal indices are listed lowest first, and the birefringence is their spread.", "Tensors have x along a and y in the plane of a and b, and a Born tensor is that of the atom at its site's listed position, with a row for each direction of the field. An element's sites are numbered in the structure's order.", "The listed frequencies are harmonic, at Γ and transverse, with each degenerate set given once. Stability away from Γ wasn't calculated.", "The values leave out spin–orbit coupling.", "The remaining notes are on the crystal's structure and ground state.", "In our tests on oxides of divalent Mn or Ni, the gap in r²SCAN with a U was mostly too narrow, by up to 1.8 eV.", "r²SCAN+U can choose the wrong magnetic order, or give one to a crystal that really has none."], "caution": "Some of these results are doubtful; see the notes after them.", "structure": {"cell": {"a": 4.658, "b": 17.191, "c": 4.96}, "sites": [["Mn", "4c", 0, 0.0583, 0.25], ["V", "4c", 0, 0.3983, 0.25], ["Sb", "4c", 0, 0.7184, 0.25], ["O", "8d", 0.204, 0.3673, 0.5573], ["O", "8d", 0.2453, 0.2947, 0.0752], ["O", "8d", 0.2485, 0.4571, 0.1111]], "relaxed_in": "r²SCAN+U (U = 1.7 eV on Mn and 1 eV on V)", "starting_structure": "a measured one from the Crystallography Open Database"}, "values": {"static_permittivity": 14.3, "electronic_permittivity": 4.99, "ionic_permittivity": 9.3, "refractive_index": 2.23, "principal_refractive_indices": [2.128, 2.276, 2.293], "birefringence": 0.166, "reflectance_below_the_gap": 0.146, "electronic_polarisability_Å3_per_formula_unit": 13.5, "static_permittivity_tensor": [[16.8, 0, 0], [0, 10.8, 0], [0, 0, 15.3]], "electronic_permittivity_tensor": [[5.26, 0, 0], [0, 4.53, 0], [0, 0, 5.18]], "born_charges_e": [{"site": "Mn", "mean": 2.66, "tensor": [[3.11, 0, -0.06], [0, 2.3, 0], [0.05, 0, 2.56]]}, {"site": "V", "mean": 4.74, "tensor": [[5.13, 0, -0.34], [0, 3.79, 0], [0.05, 0, 5.3]]}, {"site": "Sb", "mean": 5.22, "tensor": [[4.54, 0, 0.3], [0, 5.38, 0], [-0.67, 0, 5.75]]}, {"site": "O1", "mean": -2.2, "tensor": [[-1.67, 0.07, -0.93], [0, -1.99, 0.73], [-0.71, 0.79, -2.94]]}, {"site": "O2", "mean": -2.21, "tensor": [[-2.21, 0.81, -0.59], [0.75, -2.22, 0.16], [-0.4, -0.17, -2.21]]}, {"site": "O3", "mean": -1.89, "tensor": [[-2.51, -1.28, 0.87], [-0.83, -1.53, 0.44], [0.89, 0.58, -1.65]]}], "infrared_active_frequencies_cm-1": [76, 77, 130, 136, 190, 193, 193, 207, 219, 224, 235, 244, 274, 275, 289, 290, 328, 340, 347, 358, 373, 374, 382, 428, 449, 481, 531, 534, 539, 545, 567, 576, 631, 694, 708, 760, 771, 772, 816], "permittivity_that_each_adds": [0.05, 0.36, 0.0, 0.17, 1.66, 0.67, 0.01, 0.33, 0.01, 0.21, 0.2, 0.52, 0.03, 0.01, 0.17, 0.91, 0.03, 0.01, 0.06, 0.42, 0.09, 0.11, 0.34, 0.0, 0.24, 0.23, 0.32, 0.19, 0.4, 0.36, 0.13, 0.0, 0.35, 0.16, 0.03, 0.03, 0.3, 0.13, 0.03], "other_optical_frequencies_cm-1": [52, 64, 101, 133, 134, 138, 165, 166, 171, 179, 188, 191, 195, 212, 225, 226, 226, 228, 236, 259, 262, 278, 278, 282, 282, 301, 305, 307, 307, 328, 347, 347, 375, 379, 381, 389, 395, 410, 421, 429, 429, 444, 467, 468, 481, 535, 541, 548, 552, 558, 558, 568, 572, 677, 678, 697, 701, 702, 708, 711, 775, 776, 777, 837, 845, 846], "highest_polar_longitudinal_frequency_cm-1": 877}, "ground_state": {"method": "r²SCAN+U", "program": "dft", "energy_above_hull_meV_per_atom": 0, "magnetic_order": "ferromagnetic", "kind_of_order_is_decided_in_this_method": false}, "notes_on_the_results": {"notes": ["Of the 9.30 that the ions add to the mean permittivity, 1.66 comes from the vibration at 190 cm⁻¹ (kinetic energy 44% O and 42% Mn) and 0.91 from that at 290 cm⁻¹ (84% O). The lowest vibration that adds 0.1 or more is at 77 cm⁻¹ (48% Mn, 23% O, 18% V and 11% Sb), and adds 0.36. The polar vibrations' mean frequency, weighted by what each adds and taken over inverse squares, is 220 cm⁻¹. That leaves out those under 77 cm⁻¹, which together add only 0.05.", "The lowest optical vibration's kinetic energy is 61% Sb and 26% O, and the highest one's 80% O and 20% V.", "Where the gap without exact exchange is narrow or closed, as it is here, HSE06's electronic permittivity can be far off.", "The structure's symmetry forbids piezoelectricity.", "For comparison, the crystal was relaxed again and calculated wholly in PBEsol, with a U of 3.9 eV on Mn and 2.4 eV on V. Its volume there is 0.5% larger. That gives a mean electronic permittivity of 5.82 and a static one of 16.0, with the lowest vibration at 49 cm⁻¹. That relaxation, and any run in PBEsol with phonons or Berry phases, count in this record's times, but not in its values.", "The remaining notes are on the crystal's structure and ground state.", "The magnetic order is undecided, since the lowest states are too close to rank with confidence."]}, "run_times": {"this_property": ["r²SCAN+U finite-difference Γ-point phonons with their ground state (36 atoms, 60 k-points, spin-polarised): 15 min on 16 vCPUs (AMD EPYC).", "r²SCAN+U single point with Berry-phase polarisation, 24 runs (36 atoms, 192 k-points, spin-polarised): 5.4 to 13 min each on 32 vCPUs, summing to 3.5 h.", "r²SCAN+U single point with Berry-phase polarisation, 4 runs (36 atoms, 192 k-points, spin-polarised): 78 to 81 s each on one H100 GPU, summing to 5.3 min.", "HSE06 single point (36 atoms, 24 k-points, spin-polarised): 1.8 min on 16 vCPUs (AMD EPYC).", "HSE06 DFPT permittivity and Born charges with their ground state (36 atoms, 24 k-points, spin-polarised): 72 min on 32 vCPUs (AMD EPYC).", "PBEsol+U single point, 2 runs (36 atoms, spin-polarised): 21 s (24 k-points) and 82 s (112 k-points) on 4 vCPUs (Intel Xeon 6975P-C).", "PBEsol+U relaxation (36 atoms, 24 k-points, spin-polarised, 6 steps): 48 s on 4 vCPUs (Intel Xeon 6975P-C).", "PBEsol+U single point with band energies, 2 runs (36 atoms, 112 k-points, spin-polarised): 76 s (bands at 14 k-points) and 1.8 min (bands at 58 k-points) on 4 vCPUs.", "PBEsol+U DFPT Γ-point phonons, permittivity and Born charges with their ground state (36 atoms, 40 k-points, 160-point k-mesh for the field's response in a reduced basis, spin-polarised): 49 min on 16 vCPUs (AMD EPYC).", "Together these used 169 vCPU-hours and 5.3 min of an H100."]}}